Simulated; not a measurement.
{"material": "ZnTe/InAs on GaSb(110)", "family": "junctions between semiconductors of different families", "design": {"substrate": "GaSb", "face": "110", "first": "ZnTe", "second": "InAs"}, "junction": "ZnTe/InAs on GaSb(110)", "substrate": "GaSb", "face": "110", "method": "VASP. Each layer is strained to the substrate's lattice and relaxed in r²SCAN+rVV10. Its band edges are HSE06's, plus the shift that spin–orbit coupling gives the valence edge in r²SCAN. A superlattice of the two, relaxed in r²SCAN, lines them up. An alloy's conduction edge is the centre of its lowest unfolded valley.", "check_against_measurements": {"summary": "Against 14 measured junctions between families, the barrier for holes missed by 0.38 eV on average and by up to 0.75. Ten have germanium or its tin alloy as one side, six of them from one laboratory, and all ten steps came out too large in size. Only two join a III–V to a II–VI, and both came out about 0.2 eV too small. The other two, with silicon and copper chloride, came out 0.6 eV too small, and silicon-rich layers were left out of these rules after that was seen. Ten were measured on (001), where the offset depends on the interface's make-up, and all were calculated on (110). Barriers for electrons missed by 0.34 on average, their changes were no better than predicting none, and the gaps weren't scored.", "properties": {"barrier for holes": {"bar": "missed, with values 0.38 eV off on average against a bar of 0.34, though its error in a change is 0.17 where predicting no change has 0.49", "least_change_taken_as_resolved": "0.65 eV"}}, "failed": {"barrier for electrons": "an error in a change of 0.34 eV, against a bar of 0.17 and 0.33 for predicting no change"}}, "limits": "The atoms are at rest and the interfaces abrupt. Each layer is taken as coherent and uniform, whether or not it could be grown so. This method's gaps are mostly too small, by up to about 0.3 eV in cubic III–V compounds, 0.5 in cubic II–VI ones and 0.9 in ZnO, so it can close a narrow gap that is really open. Real interfaces between families mix and dope each other, which is left out.", "definition": "A barrier is the step in energy that a carrier meets in passing from the first layer into the second, as the mean of the superlattice's two interfaces. For electrons it is the second layer's conduction edge less the first's, and for holes the first layer's valence edge less the second's.", "barriers_eV": {"HSE06": {"electrons": -1.569, "holes": -0.296}, "HSE06 with spin–orbit coupling": {"electrons": -1.569, "holes": -0.13}}, "alignment_as_calculated": "of type I, with both carriers in the second layer, though its smaller barrier is near enough to zero for the method's error to change the type", "first_layer": {"material": "ZnTe", "cell": "four atoms", "unstrained_a_by_Vegards_law_A": 6.087, "mean_strain_in_plane_percent": 0.36, "strain_along_growth_axis_percent": -0.27, "mean_tensile_stress_in_plane_GPa": 0.4, "mean_bond_lengths_A": {"Zn–Te": 2.64}, "band_gap_eV": {"HSE06": 2.219, "HSE06 with spin–orbit coupling": 1.953}, "HSE06_valleys_above_conduction_edge_eV": {"Γ": [0.0], "L": [0.4, 0.4, 0.45, 0.45], "Δ": [0.72, 0.72, 0.74], "X": [0.8, 0.8, 0.8]}, "r2SCAN_splitting_of_top_two_valence_bands_eV": 0.023, "structure_before_relaxing": {"cell_A": [[4.32, 0.0, 0.0], [0.0, 6.109, 0.0], [0.0, 0.0, 4.295]], "symbols": ["Zn", "Te", "Zn", "Te"], "positions_A": [[0.0, 0.0, 1.074], [0.0, 1.527, 3.221], [2.16, 3.054, 3.221], [2.16, 4.582, 1.074]]}, "structure_after_relaxing": {"cell_A": [[4.32, 0.0, 0.0], [0.0, 6.109, 0.0], [0.0, 0.0, 4.293]], "symbols": ["Zn", "Te", "Zn", "Te"], "positions_A": [[0.0, -0.002, 1.073], [-0.0, 1.529, 3.219], [2.16, 3.053, 3.219], [2.16, 4.583, 1.073]]}}, "second_layer": {"material": "InAs", "cell": "four atoms", "unstrained_a_by_Vegards_law_A": 6.086, "mean_strain_in_plane_percent": 0.38, "strain_along_growth_axis_percent": -0.23, "mean_tensile_stress_in_plane_GPa": 0.4, "mean_bond_lengths_A": {"In–As": 2.64}, "band_gap_eV": {"HSE06": 0.354, "HSE06 with spin–orbit coupling": 0.253}, "HSE06_valleys_above_conduction_edge_eV": {"Γ": [-0.0], "L": [1.18, 1.18, 1.23, 1.23], "X": [1.77, 1.77, 1.79], "Δ": [1.84, 1.84, 1.85]}, "r2SCAN_splitting_of_top_two_valence_bands_eV": 0.031, "structure_before_relaxing": {"cell_A": [[4.32, 0.0, 0.0], [0.0, 6.109, 0.0], [0.0, 0.0, 4.294]], "symbols": ["In", "As", "In", "As"], "positions_A": [[0.0, 0.0, 1.073], [0.0, 1.527, 3.22], [2.16, 3.054, 3.22], [2.16, 4.582, 1.073]]}, "structure_after_relaxing": {"cell_A": [[4.32, 0.0, 0.0], [0.0, 6.109, 0.0], [0.0, 0.0, 4.293]], "symbols": ["In", "As", "In", "As"], "positions_A": [[-0.0, -0.002, 1.073], [0.0, 1.529, 3.22], [2.16, 3.052, 3.22], [2.16, 4.584, 1.073]]}}, "superlattice_before_relaxing": {"cell_A": [[4.32, 0.0, 0.0], [0.0, 6.109, 0.0], [0.0, 0.0, 34.344]], "symbols": ["Zn", "Te", "Zn", "Te", "Zn", "Te", "Zn", "Te", "Zn", "Te", "Zn", "Te", "Zn", "Te", "Zn", "Te", "In", "As", "In", "As", "In", "As", "In", "As", "In", "As", "In", "As", "In", "As", "In", "As"], "positions_A": [[0.0, 6.107, 1.073], [0.0, 1.529, 3.219], [2.16, 3.053, 3.219], [2.16, 4.583, 1.073], [0.0, 6.107, 5.366], [0.0, 1.529, 7.512], [2.16, 3.053, 7.512], [2.16, 4.583, 5.366], [0.0, 6.107, 9.658], [0.0, 1.529, 11.804], [2.16, 3.053, 11.804], [2.16, 4.583, 9.658], [0.0, 6.107, 13.951], [0.0, 1.529, 16.097], [2.16, 3.053, 16.097], [2.16, 4.583, 13.951], [0.0, 6.107, 18.243], [0.0, 1.529, 20.39], [2.16, 3.052, 20.39], [2.16, 4.584, 18.243], [0.0, 6.107, 22.537], [0.0, 1.529, 24.684], [2.16, 3.052, 24.684], [2.16, 4.584, 22.537], [0.0, 6.107, 26.83], [0.0, 1.529, 28.977], [2.16, 3.052, 28.977], [2.16, 4.584, 26.83], [0.0, 6.107, 31.124], [0.0, 1.529, 33.27], [2.16, 3.052, 33.27], [2.16, 4.584, 31.124]]}, "superlattice_after_relaxing": {"cell_A": [[4.32, 0.0, 0.0], [0.0, 6.109, 0.0], [0.0, 0.0, 34.344]], "symbols": ["Zn", "Te", "Zn", "Te", "Zn", "Te", "Zn", "Te", "Zn", "Te", "Zn", "Te", "Zn", "Te", "Zn", "Te", "In", "As", "In", "As", "In", "As", "In", "As", "In", "As", "In", "As", "In", "As", "In", "As"], "positions_A": [[0.0, 6.205, 0.994], [0.0, 1.568, 3.205], [2.16, 3.086, 3.24], [2.16, 4.655, 1.113], [0.0, 6.152, 5.355], [-0.0, 1.577, 7.505], [2.16, 3.097, 7.523], [2.16, 4.631, 5.375], [-0.0, 6.151, 9.648], [-0.0, 1.576, 11.796], [2.16, 3.097, 11.816], [2.16, 4.631, 9.666], [-0.0, 6.14, 13.93], [-0.0, 1.601, 16.057], [2.16, 3.151, 16.177], [2.16, 4.623, 13.966], [-0.0, 5.995, 18.345], [-0.0, 1.498, 20.414], [2.16, 3.02, 20.357], [2.16, 4.509, 18.184], [-0.0, 6.062, 22.553], [-0.0, 1.488, 24.695], [2.16, 3.009, 24.671], [2.16, 4.539, 22.522], [-0.0, 6.063, 26.842], [0.0, 1.484, 28.991], [2.16, 3.008, 28.96], [2.16, 4.542, 26.818], [0.0, 6.075, 31.156], [0.0, 1.454, 33.329], [2.16, 2.94, 33.168], [2.16, 4.552, 31.099]]}, "run_times": ["r²SCAN+rVV10 relaxation of a strained layer in VASP, 2 runs (4 atoms): 77 to 107 s each on 16 vCPUs (AMD EPYC).", "r²SCAN and HSE06 levels of a strained layer in VASP, 2 runs (4 atoms): 84 to 111 s each on 16 vCPUs (AMD EPYC).", "r²SCAN levels of a strained layer, without and with spin–orbit coupling, in VASP, 2 runs (4 atoms): 62 to 85 s each on 16 vCPUs (AMD EPYC, Intel Xeon).", "r²SCAN relaxation of the superlattice in VASP (32 atoms): 1,439 s on 16 vCPUs (AMD EPYC)."]}